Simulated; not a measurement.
{"formula": "CsHgInI4", "space_group": "P2_1/m", "property": "Bader charges", "method": {"name": "r²SCAN+rVV10, with Bader's analysis of the density", "program": "our DFT code", "known_error": "In our tests on over 100 crystals, our DFT code's and VASP's mean charges of an element differed by 0.01 e in the median, and by about 0.3 e at most, in perchlorates, where our DFT code's match a calculation with all the electrons."}, "notes": ["Sites are numbered by element in the order of the structure's list, and are given only where an element's atoms differ by 0.05 e or more.", "A Bader charge is not an oxidation state: in a salt it's usually smaller, and in an alloy it also counts how the atoms share the space.", "Our own script averages the atoms' charges, and gives any maximum of the density on a bond between two like atoms of a non-metal or metalloid to those atoms.", "The values leave out spin–orbit coupling.", "The remaining notes are on the crystal's structure and ground state.", "The gap of a halide in r²SCAN+rVV10 is typically 25 to 35% too narrow, by our tests."], "values": {"mean_charges_e": {"Cs": 0.83, "Hg": -0.03, "In": 1.13, "I": -0.48}, "charges_of_unlike_sites_e": {"I1": -0.45, "I2": -0.52, "I3": -0.48}, "mean_basin_volumes_Å3": {"Cs": 40.9, "Hg": 44.0, "In": 21.7, "I": 52.0}}, "structure": {"cell": {"a": 9.248, "b": 8.207, "c": 8.635, "beta": 104.52}, "sites": [["Cs", "2e", 0.2225, 0.25, 0.4074], ["Hg", "2e", 0.2105, 0.25, 0.9266], ["In", "2e", 0.6858, 0.25, 0.2738], ["I", "2e", 0.8646, 0.25, 0.0668], ["I", "2e", 0.8708, 0.25, 0.5814], ["I", "4f", 0.4983, 0.0146, 0.7552]], "relaxed_in": "r²SCAN+rVV10", "starting_structure": "a calculated one from the Alexandria database"}, "ground_state": {"method": "r²SCAN+rVV10", "program": "our DFT code", "energy_above_hull_meV_per_atom": 57, "magnetic_order": "none"}, "run_times": {"this_property": ["Our DFT code, r²SCAN+rVV10 single point with Bader charges (14 atoms, 72 k-points): 11 s on 16 vCPUs (AMD EPYC)."]}}